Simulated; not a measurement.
{"formula": "Na4TlCe3S8", "space_group": "R-3m", "property": "magnetic ground state among collinear orders", "method": {"name": "r²SCAN", "program": "dft", "known_error": "On compounds of Ce, Yb and the actinides in our tests, it told rightly whether a magnet has a net moment or is an antiferromagnet in 29 of 41, and gave moments to 30 of 43 that have no magnetic order. Its competing phases and elements may have used any of our builds. Put on one zero, their energies agreed within 0.13 meV per atom in nine of ten, but about one magnetic run in fifty ended in another state."}, "notes": ["The moments are spins alone, and a site's is that within a sphere whose radius is about 0.4 of its atom's shortest bond.", "The values with spin–orbit coupling rest on a further run, with no atom moved and the spins started along c. All the others leave it out. A small change in Ce's spin doesn't show that the coupling matters little.", "The polarisation is averaged over about 0.1 eV.", "r²SCAN leaves the 4f electron of trivalent Ce at the Fermi level, which can make an insulator a metal. A partly filled 4f shell has several states in r²SCAN, and a calculation can end in one that is up to 0.1 eV per atom above the lowest.", "r²SCAN can give a metal moments that are too large, or that the real one lacks, and can choose the wrong order.", "The moment on Ce is the spin alone, without the orbital moment, which opposes the spin and is usually larger."], "caution": "Some of these results are doubtful; see the notes after them.", "structure": {"cell": {"a": 8.23, "c": 19.9}, "sites": [["Na", "3a", 0, 0, 0], ["Na", "9e", 0.5, 0, 0], ["Tl", "3b", 0, 0, 0.5], ["Ce", "9d", 0.5, 0, 0.5], ["S", "6c", 0, 0, 0.2448], ["S", "18h", 0.1629, 0.8371, 0.0884]], "relaxed_in": "r²SCAN", "starting_structure": "a calculated one from the Alexandria database"}, "values": {"magnetic_order": "ferrimagnetic", "kind_of_order_is_decided_in_this_method": false, "net_moment_μB_per_formula_unit": 0.74, "magnetisation_T": 0.022, "site_moments_μB": {"Ce": [0.77, -0.77]}, "spin_polarisation_at_fermi_level_percent": 26, "with_spin_orbit": {"sizes_of_spin_moments_μB": {"Ce": 0.74}, "net_spin_moment_μB_per_formula_unit": 0.71}, "without_it_on_the_same_k_points": {"sizes_of_spin_moments_μB": {"Ce": 0.75}, "net_spin_moment_μB_per_formula_unit": 0.72}, "list_of_orders": [{"order": "the ground state's order (spins opposed in 2/3 of the Ce–Ce pairs at 4.12 Å, 2/3 at 7.05 Å and 2/3 at 7.13 Å)", "energy_meV_per_magnetic_atom": -64}, {"order": "spins opposed in 2/3 of the Ce–Ce pairs at 4.12 Å, 1/3 at 7.05 Å and 1/3 at 7.13 Å", "energy_meV_per_magnetic_atom": -63}, {"order": "spins opposed in 2/3 of the Ce–Ce pairs at 4.12 Å, 2/3 at 7.05 Å and 1/3 at 7.13 Å", "energy_meV_per_magnetic_atom": -63}, {"order": "spins opposed in 2/3 of the Ce–Ce pairs at 4.12 Å, 1/3 at 7.05 Å and 2/3 at 7.13 Å", "energy_meV_per_magnetic_atom": -63}, {"order": "parallel spins", "energy_meV_per_magnetic_atom": 0}]}, "ground_state": {"method": "r²SCAN", "program": "dft", "energy_above_hull_meV_per_atom": 37}, "notes_on_the_results": {"notes": ["By their coarse meshes of k-points, the list's energies can be several meV off.", "The magnetic order is undecided, since the lowest states are too close to rank with confidence. One of them has opposed spins and no net moment, and the values are for another. Spins are opposed in 2/3 of the Ce–Ce pairs at 4.12 Å.", "No state is clearly lower than this one, of those found from seven collinear starts. The list's distances and energies, per Ce, are from rougher runs with fewer k-points, on the structure relaxed from parallel spins. With the full k-points, and relaxed only where that promised a gain, this state lies 63 meV per Ce below parallel spins. Relaxing this order promised next to no gain, so its structure is the one to which the parallel start relaxed. The list leaves out further states, from −0.1 up.", "In our runs on such 4f spins, the parallel order and the best opposed one mostly lie within a few meV, so a difference this large probably comes from another filling of the 4f orbitals. So the order is in doubt.", "The ground state's Fermi level lies about 0.3 eV below a gap of about 0.5 eV, with 2 holes between them for every 16 atoms."]}}